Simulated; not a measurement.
{"formula": "TlUOsO6", "space_group": "Imma", "property": "relaxed structure and formation energy", "method": {"name": "r²SCAN", "program": "dft", "known_error": "On compounds of Pa to Cm in our tests, with or without rVV10, it missed over 50 measured formation enthalpies by 0.07 to 0.08 eV per atom and 147 volumes by 2.2% on average. Its competing phases and elements may have used any of our builds. Put on one zero, their energies agreed within 0.13 meV per atom in nine of ten, but about one magnetic run in fifty ended in another state."}, "notes": ["A learned potential took the relaxation's first steps, and DFT finished it. No distortion of lower symmetry was looked for, except any that an order of spins or orbitals brings, so the crystal may be unstable against one.", "The values with spin–orbit coupling rest on a further run, with no atom moved and the spins started along c. All the others leave it out. With Pa to Cm we haven't tested the coupling's effect on the formation energy against measurement, and it can differ much between functionals and between programs.", "The hull is built from a list of measured and predicted phases of these elements, in the same method. Most of those were relaxed by a learned potential and then loosely by DFT, which in a few left the potential's cell as it was.", "In our tests the cohesive energies of 22 transition metals missed by 0.4 eV per atom on average, and a compound carries its elements' errors in proportion.", "In our tests the cohesive energies of Th to Cm missed by up to 1 eV per atom.", "Without spin–orbit coupling, which lowers free atoms of Tl, Pb, Bi and Po, the cohesive energy is too high.", "A label such as O1 counts that element's sites, in the structure's order.", "Our list of phases has no other structure of this formula, so none was compared.", "Uranium has no stable isotope, so this crystal is radioactive.", "Its gap is called direct or indirect in the zone of the magnetic cell, which is twice as large as the crystal's primitive cell and folds its bands.", "Its band edges weren't searched for again with spin–orbit coupling, so its gap with that may be too wide. Its two gaps alone don't show whether spin–orbit coupling has inverted the bands.", "With spin–orbit coupling a gap in r²SCAN is usually too narrow, unless the bands are inverted, so it needn't be nearer the real one than the gap without.", "The magnetic orders were compared without spin–orbit coupling, which is strong on Os, and can change which is lowest.", "r²SCAN can choose the wrong magnetic order, or give one to a crystal that really has none."], "caution": "Some of these results are doubtful; see the notes after them.", "structure": {"cell": {"a": 7.283, "b": 7.848, "c": 10.587}, "sites": [["Tl", "4e", 0, 0.25, 0.5571], ["U", "4a", 0, 0, 0], ["Os", "4c", 0.25, 0.25, 0.25], ["O", "4e", 0, 0.25, 0.2956], ["O", "4e", 0, 0.25, 0.9277], ["O", "16j", 0.207, 0.0761, 0.1221]], "relaxed_in": "r²SCAN", "before_relaxation": {"source": "a calculated one from the Alexandria database", "space_group": "Imma", "cell": {"a": 7.276, "b": 7.874, "c": 10.725}, "sites": [["Tl", "4e", 0, 0.25, 0.6434], ["U", "4a", 0, 0, 0], ["Os", "4c", 0.25, 0.25, 0.25], ["O", "4e", 0, 0.25, 0.2876], ["O", "4e", 0, 0.25, 0.9195], ["O", "16j", 0.2054, 0.072, 0.1237]]}}, "values": {"formation_energy_eV_per_atom": -2.032, "energy_above_hull_meV_per_atom": 34, "cohesive_energy_eV_per_atom": 5.67, "band_gap_eV": 0.58, "gap_is_direct": true, "least_direct_gap_eV": 0.58, "density_g_per_cm3": 8.0, "volume_Å3_per_atom": 16.81, "magnetic_order": "antiferromagnetic", "kind_of_order_is_decided_in_this_method": true, "net_moment_μB_per_formula_unit": 0.0, "formation_energy_with_spin_orbit_eV_per_atom": -2.042, "band_gap_with_spin_orbit_eV": 0.45, "dimensions_of_bonding": 3, "is_polar": false, "nearest_neighbours_Å": {"Os–O": 1.88, "U–O": 2.07, "Tl–O": 2.77}, "neighbours": {"Tl": "5 O (1 at 2.77 and 4 at 3.16 Å) [4 more O at 3.40 Å]", "U": "6 O (4 at 2.07 and 2 at 2.11 Å) [UO₆ octahedron, angles 87 to 93°]", "Os": "6 O (2 at 1.88 and 4 at 1.95 Å) [OsO₆ octahedron]", "O1": "2 Os at 1.88 Å (150° apart) and 1 Tl at 2.77 Å", "O2": "2 U at 2.11 Å (137° apart)", "O3": "1 Os at 1.95 Å, 1 U at 2.07 Å and 1 Tl at 3.16 Å"}, "shortest_distances_of_other_pairs_Å": {"Os–Os": 3.64, "Tl–Os": 3.73, "U–Os": 3.76, "U–U": 3.92}, "lowest_mixture_of_other_formulas": [{"formula": "TlOs2O6", "space_group": "R-3m", "share_of_atoms": 0.448, "formation_energy_eV_per_atom": -1.128, "structure_is_by_analogy": true}, {"formula": "Tl2U2O7", "space_group": "Imma", "share_of_atoms": 0.337, "formation_energy_eV_per_atom": -2.669, "structure_is_by_analogy": true}, {"formula": "U13O34", "space_group": "Amm2", "share_of_atoms": 0.18, "formation_energy_eV_per_atom": -3.469, "structure_is_from": "the Materials Project"}, {"formula": "OsO2", "space_group": "P4_2/mnm", "share_of_atoms": 0.035, "formation_energy_eV_per_atom": -1.048, "structure_is_from": "the Materials Project"}], "energy_above_that_mixture_meV_per_atom": 34}, "notes_on_the_results": {"notes": ["The crystal's relaxation moved far from the starting structure.", "Through its 5 O, Tl shares faces with 2 Os, and corners with 4 U. Through its 6 O, U shares corners with 4 Tl, 2 U (U–O–U 137°) and 4 Os. Through its 6 O, Os shares faces with 2 Tl, and corners with 4 U and 2 Os (Os–O–Os 150°).", "The formation energy is relative to hcp Tl, α-U, hcp Os and O₂ molecules.", "In its magnetic order, a distortion shifts atoms by up to 0.02 Å, which is averaged out in the structure that is given.", "Without a U, the gap in r²SCAN of a compound with moments on an open d shell can be several times too narrow."]}, "run_times": {"relaxation_and_ground_state": ["The learned potential PET-OMat, first guess at the structure, which DFT may not use (18 atoms): 10 s on 4 vCPUs (Intel Xeon).", "r²SCAN single point, 5 runs (18 atoms): from 21 s to 29 s (both of those: 45 k-points, spin-polarised) on 4 vCPUs (Intel Xeon), summing to 1.9 min.", "r²SCAN single point, 17 runs (spin-polarised, light settings): from 11 s (18 atoms, 108 k-points) to 64 s (36 atoms, 64 k-points) on 16 vCPUs, summing to 8.4 min.", "r²SCAN relaxation, 12 runs (spin-polarised): from 99 s (18 atoms, 300 k-points, 3 steps) to 10 min (36 atoms, 32 k-points, 22 steps) on 16 vCPUs, summing to 53 min.", "r²SCAN single point with band energies, 3 runs (36 atoms, spin-polarised): from 44 s (24 k-points, bands at 9 k-points) to 76 s (64 k-points, bands at 79 k-points) on 16 vCPUs (Intel Xeon), summing to 3.2 min.", "r²SCAN+SOC single point with band energies (36 atoms, 24 k-points, bands at 9 k-points): 93 s on 16 vCPUs (Intel Xeon).", "Together these used 18 vCPU-hours."]}}